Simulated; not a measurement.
{"formula": "Rb2HgTeSe", "space_group": "P2_1/m", "property": "orbital make-up of the electronic states", "method": {"name": "r²SCAN+rVV10, with Löwdin's projections of the states", "program": "our DFT code", "known_error": "In our tests on 61 crystals, our DFT code and VASP agreed within 0.05 eV on a centre and 1 point on a share nine times in ten, but another choice of orbitals often changes a share by 10 to 60% of itself, and typically moves a centre by 0.1 eV, or by 0.3 for an early metal's d and 0.7 for a metal's p."}, "notes": ["Our DFT code projects the states on free atoms' orbitals, made orthogonal by Löwdin's method, and our own script averages over energy, so counts and shares are approximate.", "A shell's centre is the mean energy of the middle 80% of its filled states, over all its element's atoms, and its marks are the means around their 10% and 90% points. Its count includes its share of the bonds, so a formally empty shell has one too.", "Energies are from the valence-band top, and states are counted down to −17 eV. A shell may have gaps between its marks, so its centre is a mean and needn't be a level. Weight in a distant band can pull a mark far out, and the centre too.", "The shares of the highest filled and the lowest empty state are means over any states that are degenerate with them. Those within 0.3 eV can differ, since a flatter band nearby can outweigh that state.", "These states are calculated without spin–orbit coupling, which would split Hg 5d, Rb 4p, Se 4p and Te 5p.", "The remaining notes are on the crystal's structure and ground state.", "Without spin–orbit coupling, a narrow gap in r²SCAN+rVV10 of a compound of Sb, Te, Hg or Tl can be too wide as well as too narrow."], "caution": "Some of these results are doubtful; see the notes after them.", "values": {"filled_shells": {"Rb 4p": {"electrons_per_atom": 6.0, "centre_eV": -10.96, "lower_mark_eV": -11.2, "upper_mark_eV": -10.6}, "Hg 5d": {"electrons_per_atom": 9.9, "centre_eV": -6.88, "lower_mark_eV": -7.1, "upper_mark_eV": -6.6}, "Te 5s": {"electrons_per_atom": 1.9, "centre_eV": -10.63, "lower_mark_eV": -11.2, "upper_mark_eV": -8.0}, "Te 5p": {"electrons_per_atom": 5.0, "centre_eV": -1.68, "lower_mark_eV": -4.3, "upper_mark_eV": -0.8}, "Se 4p": {"electrons_per_atom": 5.2, "centre_eV": -1.13, "lower_mark_eV": -3.5, "upper_mark_eV": -0.4}}, "shares_within_0.3_eV_of_the_valence_band_top_percent": {"Se 4p": 69, "Te 5p": 24, "Hg 5d": 4, "the rest": 3}, "shares_within_0.3_eV_of_the_conduction_band_bottom_percent": {"Te 5p": 21, "Se 4p": 14, "Te 5s": 9, "Hg 5d": 1, "the rest": 54}, "shares_of_the_highest_filled_state_percent": {"Se 4p": 64, "Te 5p": 29, "Hg 5d": 5, "the rest": 2}, "shares_of_the_lowest_empty_state_percent": {"Te 5p": 19, "Te 5s": 11, "Se 4p": 11, "Hg 5d": 1, "the rest": 58}}, "structure": {"cell": {"a": 8.347, "b": 4.656, "c": 10.636, "beta": 106.53}, "sites": [["Rb", "2e", 0.18, 0.25, 0.4023], ["Rb", "2e", 0.227, 0.25, 0.9651], ["Hg", "2e", 0.5082, 0.25, 0.7379], ["Te", "2e", 0.6939, 0.25, 0.3024], ["Se", "2e", 0.8214, 0.25, 0.8205]], "relaxed_in": "r²SCAN+rVV10", "starting_structure": "a calculated one from the Alexandria database"}, "ground_state": {"method": "r²SCAN+rVV10", "program": "our DFT code", "energy_above_hull_meV_per_atom": 33, "magnetic_order": "none"}, "notes_on_the_results": {"notes": ["The highest energy at which Rb 4p holds most of the states is −10.63 eV, and the next band begins 0.05 eV above that.", "The rest of the states lies in shells that aren't named, such as most elements' outer s, or in no orbital, as between the atoms. At the conduction-band bottom it is so large that the named shells are a poor description. Most metals' empty p shells aren't projected on, so their neighbours' counts and shares take in part of that weight."]}, "run_times": {"this_property": ["Our DFT code, r²SCAN+rVV10 single point with density of states (10 atoms, 84 k-points, 504-point k-mesh for the density of states): 27 s on 16 vCPUs (AMD EPYC)."]}}